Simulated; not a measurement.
{"material": "amorphous TiO₂", "defect": "Rh in place of Ti", "method": "These results are calculated by density functional theory, in the hybrid HSE06 unless a key names another functional. The film is modelled by 6 periodic cells, with no surface, which were chosen from 8 for a low energy and a wide gap. First the learned potential PET-MAD-S 1.6 quenched them from the melt at about 50 K/ps, with springs to keep hot anions from pairing. r²SCAN then aged each by keeping whichever of over 100 local disturbances lowered it, and r²SCAN+rVV10 relaxed it to zero stress. Plain r²SCAN then relaxed its atoms once more. Each site is a random Ti atom of a cell. The film only relaxes about the defect, and isn't melted or annealed with it, so an impurity that was there during growth may be bonded otherwise. Our plane-wave PAW DFT code relaxed each charge at fixed volume and spin, first in r²SCAN (500 eV) from distorted starts and from the neighbouring charges' structures, and then in HSE06 (450 eV) from the best of those, at Γ. Spin–orbit coupling and zero-point motion are left out. Charged cells have Kumagai and Oba's correction, and vertical levels that of Gake et al., both in our own code, with the film's dielectric constants from perturbation theory in r²SCAN, at Γ in one to three of its cells.", "known_error": "In our tests, mostly on vacancies, H and main-group guests in oxides and nitrides, a site's thermodynamic level in HSE06 moved by 0.05 eV in VASP at the same structures (root mean square), by 0.2 in a cell four times as large, and by 0.2 with 60% more starts, which moved a mean of six sites by 0.1. Most hardly moved, and a few by 1 eV or more. Those starts moved HSE06's vertical levels by 0.4 eV, and formation energies in both HSE06 and r²SCAN by 0.2, apart from two sites in Si₃N₄. Where we compared them, HSE06's gaps of such cells lay from about 1.5 eV under measured ones (SiO₂ and AlN) to about 1 over (Nb₂O₅), so whether a level near an edge is in a real film's gap isn't settled.", "check_against_measurements": "In HSE06, eleven vertical levels in amorphous oxides were 0.9 eV from measured absorption, photoemission and detrapping energies (root mean square), which misses our bar of 0.6, though an absorption also has the attraction that these leave out. The error in a change was 1.2 eV, against 2.1 for predicting none. HSE06's thermodynamic levels in two silicate glasses failed against redox potentials in melts: under 80% of pairs were in order, and changes were worse than predicting none. A melt compensates each charge and these cells don't, and the errors follow the defect's charge, by about 1 eV for each unit.", "definitions": "A level is the Fermi level at which two relaxed charges are equal in energy, whatever barrier lies between them. A vertical level keeps the atoms of its first charge, and has no attraction between electron and hole. Each method's edges are its own highest filled and lowest empty levels of the same cell with nothing added. They can be tail states, and they and the film's own traps can lie on the miscoordinated atoms that a fast quench leaves. U is the level at which a charge gains an electron less that at which it loses one. It is given only at sites where every carrier is on or beside the defect, and the spin on the Rh changes in both steps with no bond between anions made or broken, so its mean needn't be the difference of the mean levels. A carrier counts as spread if under about half of it lies in a sphere of 15 atoms' volume. So small a cell can't hold a shallow, hydrogen-like state. A state with no unpaired electron is spin-restricted. Each method has its own state of each charge, which is the lowest that it found, except that one with a spread carrier has to be 0.7 eV lower to count, and one with a carrier trapped elsewhere 0.5 eV. Charges that weren't tried can be lower, as the film itself can trap further carriers. A bond is any contact within 0.45 Å of the covalent radii's sum that no third atom bridges at over 80°. Formation energies have the Fermi level at the method's own valence edge, and exchange atoms with fcc Rh and ω-Ti. They leave out what the glass itself gained, where undoing the defect shows a gain. If the Rh held all the change, its formal valence would be the charge plus 4. An atom's spin or share is that in its Voronoi cell.", "charges_tried": ["+1", "0", "−1", "−2", "−3"], "site": "1 of 6", "place_angstrom": [6.24, 6.41, 10.04], "bonds_of_the_Ti_that_was_there_in_r2scan": "O at 1.79, O at 1.85, O at 1.95, O at 1.98, O at 2.00, O at 2.19 Å", "the_host_cells_atoms_by_number_of_bonds_in_r2scan": {"O": {"2": 14, "3": 55, "4": 3}, "Ti": {"4": 1, "5": 11, "6": 22, "7": 2}}, "structure_before_relaxing_made_from_the_r2scan_host": {"lattice_angstrom": [[10.664, 0.099, 0.021], [0.099, 10.546, 0.112], [0.021, 0.118, 11.075]], "positions_angstrom": {"O1": [8.8, 3.4, 10.56], "O2": [9.72, 7.33, 10.16], "O3": [4.75, 6.49, 8.78], "O4": [3.1, 1.81, 10.62], "O5": [5.94, 9.86, 2.09], "O6": [5.13, 2.06, 8.07], "O7": [6.82, 10.5, 8.27], "O8": [3.29, 4.92, 2.75], "O9": [7.16, 10.32, 5.16], "O10": [10.29, 5.09, 1.02], "O11": [1.79, 2.48, 8.04], "O12": [2.86, 7.14, 7.31], "O13": [4.77, 0.85, 5.67], "O14": [10.26, 10.37, 5.11], "O15": [7.7, 7.9, 4.35], "O16": [4.46, 7.49, 2.28], "O17": [3.17, 9.18, 0.49], "O18": [6.52, 1.99, 11.0], "O19": [8.03, 10.03, 11.21], "O20": [10.56, 7.24, 7.83], "O21": [1.97, 7.42, 9.89], "O22": [2.68, 9.36, 2.98], "O23": [3.44, 0.05, 8.22], "O24": [3.84, 6.53, 4.94], "O25": [1.55, 10.35, 9.68], "O26": [4.18, 1.03, 3.21], "O27": [5.15, 9.0, 4.48], "O28": [8.65, 10.0, 3.05], "O29": [1.54, 6.83, 1.8], "O30": [9.84, 3.79, 7.91], "O31": [1.67, 1.27, 3.7], "O32": [7.6, 3.96, 4.65], "O33": [9.68, 2.14, 3.57], "O34": [9.09, 7.87, 1.73], "O35": [2.23, 4.7, 11.14], "O36": [9.08, 6.11, 3.54], "O37": [8.79, 5.57, 6.03], "O38": [9.51, 9.46, 8.94], "O39": [1.17, 9.17, 7.6], "O40": [0.3, 9.16, 2.86], "O41": [4.83, 3.27, 4.34], "O42": [8.1, 3.45, 1.87], "O43": [4.47, 4.78, 6.66], "O44": [0.3, 9.07, 0.34], "O45": [8.47, 1.62, 6.17], "O46": [6.2, 7.94, 11.08], "O47": [2.41, 3.32, 5.16], "O48": [3.74, 4.14, 9.2], "O49": [6.92, 1.63, 3.42], "O50": [5.19, 10.28, 10.47], "O51": [0.47, 2.68, 10.43], "O52": [5.61, 3.86, 1.54], "O53": [7.49, 5.64, 0.33], "O54": [6.21, 4.44, 9.73], "O55": [10.56, 7.53, 4.98], "O56": [2.18, 8.62, 5.2], "O57": [6.32, 6.72, 5.97], "O58": [9.71, 1.13, 1.04], "O59": [5.24, 8.75, 7.02], "O60": [1.5, 4.92, 8.7], "O61": [6.12, 5.5, 3.34], "O62": [4.41, 6.05, 11.19], "O63": [0.78, 4.79, 3.56], "O64": [0.85, 3.05, 1.94], "O65": [8.29, 8.88, 6.92], "O66": [8.31, 1.38, 9.09], "O67": [10.45, 3.67, 5.52], "O68": [1.2, 5.61, 6.14], "O69": [10.38, 1.09, 7.86], "O70": [7.39, 6.85, 8.74], "O71": [2.15, 0.57, 5.9], "O72": [7.06, 3.81, 7.34], "Ti73": [9.82, 2.92, 1.1], "Ti74": [3.1, 5.91, 9.79], "Ti75": [6.64, 3.42, 3.13], "Ti76": [5.33, 3.8, 8.12], "Ti77": [3.32, 10.65, 10.24], "Ti78": [4.73, 5.55, 1.94], "Ti79": [8.93, 7.76, 8.34], "Ti80": [7.44, 5.97, 4.61], "Ti81": [0.98, 4.05, 7.27], "Ti82": [3.41, 1.68, 4.71], "Ti83": [3.72, 8.1, 3.95], "Ti84": [9.38, 8.11, 3.58], "Ti85": [5.81, 10.7, 3.7], "Ti86": [1.64, 8.59, 1.57], "Ti87": [0.62, 2.85, 3.87], "Ti88": [0.65, 8.61, 9.5], "Ti89": [4.6, 6.89, 6.95], "Ti90": [1.29, 10.05, 4.34], "Ti91": [9.83, 2.5, 9.2], "Ti92": [1.54, 0.41, 7.6], "Ti93": [1.39, 4.95, 1.73], "Ti94": [1.28, 7.54, 6.52], "Ti95": [9.12, 6.42, 0.58], "Ti96": [3.77, 4.58, 4.9], "Ti97": [5.05, 0.29, 7.38], "Ti98": [10.35, 5.62, 4.93], "Ti99": [9.4, 9.91, 1.3], "Ti100": [5.06, 8.83, 0.93], "Ti101": [8.68, 0.77, 4.37], "Ti102": [2.23, 3.2, 9.84], "Ti103": [8.46, 3.6, 6.33], "Ti104": [6.75, 8.65, 5.86], "Ti105": [7.0, 3.58, 0.18], "Ti106": [6.84, 0.49, 10.09], "Ti107": [8.76, 10.77, 7.73], "Rh108": [6.24, 6.41, 10.04]}}, "gap_in_hse06_ev": 4.27, "gap_in_r2scan_ev": 3.01, "levels": [{"charges": "+1/0", "above_valence_edge_in_hse06_ev": 1.6, "below_conduction_edge_in_hse06_ev": 2.67, "above_valence_edge_in_r2scan_ev": 1.14}, {"charges": "0/−1", "above_valence_edge_in_hse06_ev": 2.14, "below_conduction_edge_in_hse06_ev": 2.12, "above_valence_edge_in_r2scan_ev": 1.59}, {"charges": "−1/−2", "above_valence_edge_in_hse06_ev": 3.55, "below_conduction_edge_in_hse06_ev": 0.72, "above_valence_edge_in_r2scan_ev": 2.99, "notes_on_hse06": ["Here a carrier lies mainly on the film's atoms beyond the defect's first neighbours at charge −2, in a trap that the film has anyway or that the defect made."]}, {"charges": "−2/−3", "above_valence_edge_in_hse06_ev": 3.72, "below_conduction_edge_in_hse06_ev": 0.55, "above_valence_edge_in_r2scan_ev": 3.07, "notes_on_hse06": ["Here a carrier lies mainly on the film's atoms beyond the defect's first neighbours at charge −2 and −3, in a trap that the film has anyway or that the defect made."]}], "vertical_levels": [{"from_charge": "+1", "to_charge": "0", "above_valence_edge_in_hse06_ev": 2.35, "below_conduction_edge_in_hse06_ev": 1.92}, {"from_charge": "0", "to_charge": "+1", "above_valence_edge_in_hse06_ev": 0.65, "below_conduction_edge_in_hse06_ev": 3.62}, {"from_charge": "0", "to_charge": "−1", "above_valence_edge_in_hse06_ev": 2.84, "below_conduction_edge_in_hse06_ev": 1.43}, {"from_charge": "−1", "to_charge": "0", "above_valence_edge_in_hse06_ev": 1.44, "below_conduction_edge_in_hse06_ev": 2.83}], "u_by_charge_in_hse06_ev": {"0": 0.54}, "states_in_hse06": [{"charge": "+1", "unpaired_electrons": 2, "carriers": "on or beside the defect", "lowest_of_the_charges_tried_at_fermi_levels": "below 1.60 eV", "formation_energy_in_r2scan_ev": 6.85, "correction_included_in_hse06_ev": 0.11, "bonds_of_the_added_Rh": "O at 1.80, O at 1.87, O at 1.95, O at 1.98, O at 1.98, O at 1.99 Å", "atoms_with_most_spin": [{"atom": "Rh108", "spin": 1.01}, {"atom": "O46", "spin": 0.6, "from_the_added_atom_angstrom": 1.8, "bonds": "Rh at 1.80, Ti at 2.04 Å"}, {"atom": "O70", "spin": 0.15, "from_the_added_atom_angstrom": 1.9, "bonds": "Ti at 1.79, Rh at 1.87 Å"}, {"atom": "O54", "spin": 0.12, "from_the_added_atom_angstrom": 2.0, "bonds": "Ti at 1.90, Rh at 1.95, Ti at 2.00 Å"}], "other_minima": [{"uncorrected_energy_over_this_in_hse06_ev": 0.22, "unpaired_electrons": 2}, {"uncorrected_energy_over_this_in_hse06_ev": 0.25, "unpaired_electrons": 2}, {"uncorrected_energy_over_this_in_hse06_ev": 0.62, "unpaired_electrons": 0}], "unpaired_electrons_tried_in_either_method": [0, 2, 4], "starts": {"HSE06": 6, "r²SCAN": 11}, "largest_force_ev_per_angstrom": 0.014, "relaxed_positions_of_atoms_that_moved_over_0.15_angstrom": {"O5": [6.03, 9.27, 1.8], "O6": [5.02, 2.15, 7.94], "O7": [6.68, 10.6, 8.29], "O12": [2.8, 6.94, 7.43], "O13": [4.34, 0.82, 5.69], "O14": [10.0, 9.88, 5.0], "O15": [7.82, 7.9, 4.48], "O16": [4.26, 7.47, 2.35], "O20": [10.39, 7.23, 7.58], "O26": [4.73, 0.82, 2.98], "O27": [5.3, 8.96, 4.3], "O28": [8.44, 9.97, 2.99], "O31": [2.03, 1.22, 3.66], "O33": [10.04, 1.8, 3.81], "O35": [2.34, 4.62, 11.27], "O39": [1.22, 9.08, 7.72], "O41": [5.01, 3.21, 4.17], "O43": [4.57, 4.76, 6.54], "O46": [6.39, 8.14, 10.36], "O47": [2.63, 3.31, 4.91], "O48": [3.69, 4.27, 9.09], "O49": [7.17, 1.56, 3.32], "O52": [5.76, 3.94, 1.56], "O53": [7.59, 5.74, 0.27], "O55": [10.73, 7.42, 4.88], "O59": [5.13, 8.74, 6.89], "O62": [4.91, 6.55, 11.39], "O65": [8.11, 8.93, 7.07], "O67": [10.6, 3.61, 5.53], "O69": [10.31, 1.05, 8.0], "O70": [7.59, 6.51, 8.62], "O71": [1.32, 0.52, 5.89], "Ti74": [2.82, 6.1, 9.06], "Ti75": [6.8, 3.28, 3.11], "Ti78": [4.89, 5.6, 2.05], "Ti82": [3.81, 1.7, 4.25], "Ti85": [6.29, 10.33, 3.31], "Ti87": [0.86, 2.75, 3.87], "Ti89": [4.7, 6.9, 6.81], "Ti96": [3.9, 4.58, 4.75], "Ti97": [4.92, 0.39, 7.35], "Ti100": [4.95, 8.46, 0.69], "Ti101": [8.75, 0.67, 4.46], "Ti102": [2.27, 3.36, 9.92]}}, {"charge": "0", "unpaired_electrons": 1, "carriers": "on or beside the defect", "lowest_of_the_charges_tried_at_fermi_levels": "above 1.60 eV and below 2.14 eV", "formation_energy_in_r2scan_ev": 7.98, "bonds_of_the_added_Rh": "O at 1.90, O at 1.91, O at 1.94, O at 1.95, O at 1.99, O at 2.00 Å", "atoms_with_most_spin": [{"atom": "Rh108", "spin": 0.64}, {"atom": "O70", "spin": 0.14, "from_the_added_atom_angstrom": 1.9, "bonds": "Ti at 1.77, Rh at 1.90 Å"}], "unpaired_electrons_tried_in_either_method": [1, 3, 5], "starts": {"HSE06": 2, "r²SCAN": 11}, "largest_force_ev_per_angstrom": 0.041, "relaxed_positions_of_atoms_that_moved_over_0.15_angstrom": {"O12": [2.79, 6.95, 7.43], "O20": [10.4, 7.19, 7.61], "O46": [6.08, 8.04, 10.94], "O47": [2.38, 3.32, 5.35], "O50": [5.16, 10.41, 10.54], "O60": [1.47, 4.91, 8.55], "O62": [4.65, 5.94, 11.3], "Ti73": [9.9, 2.95, 0.96], "Ti74": [2.83, 6.09, 9.1], "Ti75": [6.78, 3.39, 3.06], "Ti81": [1.01, 3.87, 7.04], "Ti88": [0.62, 8.73, 9.59]}}, {"charge": "−1", "unpaired_electrons": 0, "carriers": "on or beside the defect", "lowest_of_the_charges_tried_at_fermi_levels": "above 2.14 eV and below 3.55 eV", "formation_energy_in_r2scan_ev": 9.58, "correction_included_in_hse06_ev": 0.0, "bonds_of_the_added_Rh": "O at 1.95, O at 1.97, O at 1.99, O at 2.00, O at 2.01, O at 2.01 Å", "unpaired_electrons_tried_in_either_method": [0, 2, 4], "starts": {"HSE06": 1, "r²SCAN": 11}, "largest_force_ev_per_angstrom": 0.021, "relaxed_positions_of_atoms_that_moved_over_0.15_angstrom": {"O12": [2.78, 6.95, 7.43], "O13": [4.74, 0.91, 5.82], "O20": [10.42, 7.18, 7.61], "O41": [4.67, 3.29, 4.41], "O46": [6.08, 8.06, 10.98], "O47": [2.36, 3.32, 5.37], "O50": [5.14, 10.43, 10.54], "O60": [1.47, 4.91, 8.53], "O62": [4.59, 5.94, 11.33], "O70": [7.53, 6.72, 8.8], "Ti73": [9.89, 2.97, 0.95], "Ti74": [2.83, 6.09, 9.11], "Ti75": [6.8, 3.4, 3.04], "Ti81": [1.01, 3.87, 7.03], "Rh108": [6.13, 6.3, 10.13]}}, {"charge": "−2", "unpaired_electrons": 1, "carriers": "some trapped elsewhere in the film", "lowest_of_the_charges_tried_at_fermi_levels": "above 3.55 eV and below 3.72 eV", "formation_energy_in_r2scan_ev": 12.57, "correction_included_in_hse06_ev": 0.0, "bonds_of_the_added_Rh": "O at 1.94, O at 1.97, O at 1.97, O at 2.02, O at 2.02, O at 2.02 Å", "atoms_with_most_spin": [{"atom": "Ti89", "spin": 0.85, "from_the_added_atom_angstrom": 3.6, "bonds": "O at 1.94, O at 1.98, O at 2.00, O at 2.12, O at 2.17, O at 2.22 Å"}], "other_minima": [{"uncorrected_energy_over_this_in_hse06_ev": 0.07, "unpaired_electrons": 1}], "unpaired_electrons_tried_in_either_method": [1, 3], "starts": {"HSE06": 3, "r²SCAN": 11}, "largest_force_ev_per_angstrom": 0.034, "relaxed_positions_of_atoms_that_moved_over_0.15_angstrom": {"O3": [4.68, 6.72, 8.86], "O6": [5.18, 2.01, 8.3], "O12": [2.77, 6.86, 7.56], "O13": [4.67, 1.01, 5.91], "O20": [10.45, 7.15, 7.65], "O26": [4.16, 0.98, 3.37], "O31": [1.57, 1.12, 3.76], "O39": [1.2, 9.08, 7.73], "O41": [5.02, 3.48, 4.21], "O46": [6.09, 8.04, 11.04], "O47": [2.49, 3.18, 5.01], "O50": [5.15, 10.41, 10.54], "O56": [2.19, 8.49, 5.31], "O61": [6.28, 5.63, 3.23], "O70": [7.54, 6.75, 8.83], "O71": [2.1, 0.4, 5.94], "O72": [7.02, 3.72, 7.19], "Ti74": [3.01, 6.08, 9.38], "Ti82": [3.24, 1.48, 4.84], "Ti88": [0.61, 8.68, 9.65], "Ti90": [1.24, 9.9, 4.44], "Ti92": [1.48, 0.31, 7.7], "Ti94": [1.26, 7.39, 6.62], "Rh108": [6.12, 6.32, 10.14]}}, {"charge": "−3", "unpaired_electrons": 2, "carriers": "some trapped elsewhere in the film", "lowest_of_the_charges_tried_at_fermi_levels": "above 3.72 eV", "formation_energy_in_r2scan_ev": 15.63, "correction_included_in_hse06_ev": 0.1, "bonds_of_the_added_Rh": "O at 1.95, O at 1.97, O at 1.97, O at 2.02, O at 2.02, O at 2.02 Å", "atoms_with_most_spin": [{"atom": "Ti107", "spin": 0.86, "from_the_added_atom_angstrom": 5.7, "bonds": "O at 1.99, O at 2.02, O at 2.06, O at 2.08, O at 2.08, O at 2.18 Å"}, {"atom": "Ti89", "spin": 0.85, "from_the_added_atom_angstrom": 3.6, "bonds": "O at 1.95, O at 1.98, O at 1.99, O at 2.13, O at 2.18, O at 2.18 Å"}], "other_minima": [{"uncorrected_energy_over_this_in_hse06_ev": 1.06, "unpaired_electrons": 0}, {"uncorrected_energy_over_this_in_hse06_ev": 1.24, "unpaired_electrons": 0}], "unpaired_electrons_tried_in_either_method": [0, 2, 4], "starts": {"HSE06": 4, "r²SCAN": 14}, "largest_force_ev_per_angstrom": 0.016, "relaxed_positions_of_atoms_that_moved_over_0.15_angstrom": {"O3": [4.67, 6.72, 8.86], "O6": [5.18, 2.02, 8.26], "O12": [2.76, 6.86, 7.55], "O13": [4.7, 0.98, 5.86], "O20": [10.46, 7.11, 7.66], "O31": [1.56, 1.12, 3.76], "O41": [5.02, 3.5, 4.21], "O46": [6.07, 8.04, 11.06], "O47": [2.48, 3.18, 5.0], "O50": [5.15, 10.43, 10.56], "O56": [2.18, 8.49, 5.3], "O61": [6.27, 5.65, 3.2], "O70": [7.53, 6.72, 8.86], "O71": [2.11, 0.4, 5.94], "O72": [6.99, 3.79, 7.18], "Ti74": [2.99, 6.09, 9.39], "Ti82": [3.24, 1.48, 4.83], "Ti88": [0.58, 8.71, 9.65], "Ti90": [1.22, 9.9, 4.45], "Ti94": [1.25, 7.39, 6.62], "Ti102": [2.2, 3.35, 9.8], "Rh108": [6.11, 6.32, 10.15]}}]}